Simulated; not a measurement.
{"formula": "Ag2Au3Sn2", "space_group": "P-1", "property": "electric field gradients and quadrupole couplings", "method": {"name": "r²SCAN", "program": "dft", "known_error": "These runs use's own PAW data, which differ from the ground state's."}, "notes": ["The gradients are for atoms at rest. Vzz is the tensor's principal value of largest size. A coupling is the size of eQVzz/h, for the isotope's tabulated quadrupole moment Q (Stone, IAEA, INDC(NDS)-0833, 2021). A site's number counts its element's sites in the structure's order.", "Spin–orbit coupling is left out, which can move the gradients at and beside Au and Sn. In our tests it moved some heavy elements' by next to nothing, and Bi's in Bi₂Se₃ by over half."], "caution": "Some of these results are doubtful; see the notes after them.", "structure": {"cell": {"a": 4.371, "b": 4.907, "c": 7.139, "alpha": 82.78, "beta": 80.75, "gamma": 68.81}, "sites": [["Ag", "2i", 0.164, 0.7062, 0.4422], ["Au", "1a", 0, 0, 0], ["Au", "2i", 0.26, 0.4388, 0.833], ["Sn", "2i", 0.3923, 0.1595, 0.2474]], "relaxed_in": "r²SCAN", "starting_structure": "a calculated one from the Alexandria database"}, "values": {"sites": {"Ag": {"Vzz_1e21_V_per_m2": -3.79, "asymmetry": 0.98}, "Au1": {"Vzz_1e21_V_per_m2": 21.8, "asymmetry": 0.66, "Vzz_axis": "at 83° to its shortest bond (to Au)", "isotope": "197Au", "quadrupole_coupling_size_MHz": 288, "highest_NQR_line_MHz": 154}, "Au2": {"Vzz_1e21_V_per_m2": 17.1, "asymmetry": 0.25, "Vzz_axis": "at 87° to its shortest bond (to Au)", "isotope": "197Au", "quadrupole_coupling_size_MHz": 226, "highest_NQR_line_MHz": 114}, "Sn": {"Vzz_1e21_V_per_m2": 17.2, "asymmetry": 0.22}}}, "ground_state": {"method": "r²SCAN", "program": "dft", "energy_above_hull_meV_per_atom": 104, "magnetic_order": "none"}, "notes_on_the_results": {"notes": ["By Löwdin's projections in the DFT code, Au1's d orbitals hold 9.71 electrons, and dxy + dx²−y² − (dxz + dyz)/2 − dz² is −0.04, with z along the axis of Vzz; Au2's d orbitals hold 9.71 electrons, and dxy + dx²−y² − (dxz + dyz)/2 − dz² is −0.04, with z along the axis of Vzz. These counts move charge from anions to cations, so they compare only between sites with like neighbours, and to about 0.03 electron. A positive imbalance makes Vzz more positive, but uneven p orbitals, which aren't counted, often outweigh it.", "The gradient at Au1 and Au2 is less sure than the known error says. Those of linear gold(I) were 11 to 38% too small, and those of square-planar gold(III) up to 1.9 mm/s off, most of all where the measured one is near zero.", "At Ag and Sn, a coarser mesh of k-points may change the gradient by up to a quarter, or by 0.04 × 10²¹ V/m² where it is small.", "Where the asymmetry is near 1, Vzz's sign and axis say little."]}, "run_times": {"this_property": ["r²SCAN single point with electric field gradients (7 atoms, 2,964 k-points): 83 s on 16 vCPUs (Intel Xeon).", "r²SCAN single point with electric field gradients on a coarser k-mesh as a check (7 atoms, 1,440 k-points): 78 s on 16 vCPUs (Intel Xeon).", "r²SCAN single point (7 atoms, 600 k-points): 30 s on 16 vCPUs (Intel Xeon).", "Together these used 51 vCPU-minutes."]}}